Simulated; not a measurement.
{"formula": "Ba2LaTaO6", "space_group": "C2/m", "property": "point defect", "of": {"defect": "N on O's site", "site": ["O", "8j", 0.0394, 0.269, 0.3145]}, "method": {"name": "r²SCAN supercell at one k-point, searched from several starting structures in PBEsol, relaxed in VASP, given its energies by single points in our DFT code, corrected for its size, and set against HSE06's band edges", "program": "VASP 6.6.1 for the supercells' structures, with our DFT code for their energies, our DFT code for the band edges and the permittivity, and pydefect 0.10.1 for the correction", "known_error": "Twenty-four acceptors' levels were 0.26 eV from measured ones on average, and mostly too deep; formation energies were 0.5 eV off for Schottky and Frenkel pairs, nearly all in halides, and a like calculation of neutral oxygen vacancies was 0.8 eV off. All those tests but the oxygen vacancies' had VASP's energies for the supercells, and not our DFT code's. The cells weren't relaxed again in our DFT code, which would usually change the energies only slightly. A capture's relaxation and emission peak are more sensitive to that."}, "notes": ["No charge more positive than +3 was calculated, though it may reach one, so a level may be missing, and the formation energy too high. Only the nearest neighbours are listed, so longer bonds may be left out. In such a compound of Ta, HSE06's gap may be too wide as well as too narrow, and the levels' depths err with it. The edges' error also passes into the formation energies of charged states, and of those with a shallow or localised carrier.", "The remaining notes are on the crystal's structure and ground state.", "In a wide-gap oxide of Ti, V, Nb, Ta, Mo or W, the gap in r²SCAN is typically 0 to 15% below the measured edge of absorption, by our tests."], "structure": {"cell": {"a": 10.533, "b": 6.094, "c": 6.169, "beta": 125.14}, "sites": [["Ba", "4i", 0.2479, 0, 0.7412], ["La", "2a", 0, 0, 0], ["Ta", "2d", 0, 0.5, 0.5], ["O", "4i", 0.2738, 0, 0.2023], ["O", "8j", 0.0394, 0.269, 0.3145]], "relaxed_in": "r²SCAN", "starting_structure": "a calculated one from the Materials Project"}, "values": {"host_band_gap_eV": 5.1, "stable_charges": null, "transition_levels": [{"charges": "+3/+2", "above_valence_band_eV": null, "below_conduction_band_eV": null}, {"charges": "+2/+1", "above_valence_band_eV": null, "below_conduction_band_eV": null}, {"charges": "+1/-1", "above_valence_band_eV": null, "below_conduction_band_eV": null}], "formation_energy_with_fermi_level_at_valence_band_top_eV": {"+3": null, "+2": null, "+1": null, "0": 2.23, "-1": 4.23}, "formation_energy_with_fermi_level_in_mid_gap_eV": 1.68, "growth_for_these_energies": {"favours_the_defect": "most", "chemical_potentials_from_elements_at_0_K_eV": {"N": -1.03, "O": -4.22}, "in_equilibrium_with": ["N₂ gas at 1000 K and 1 bar", "solid La₂O₃ from the Materials Project", "solid Ba₂TaO₃N from OQMD"]}, "unpaired_electrons": {"+3": null, "+2": null, "+1": null, "-1": 0}, "capture_of_a_carrier": {"charge_before": 0, "captures": "electron", "zero_phonon_line_eV": 3.09, "relaxation_energy_eV": null, "mean_phonon_energy_meV": null, "huang_rhys_factor": null, "classical_barrier_to_nonradiative_capture_eV": null, "emission_peak_if_radiative_eV": null, "emission_width_at_300_K_eV": null}}, "ground_state": {"method": "r²SCAN", "program": "our DFT code", "energy_above_hull_meV_per_atom": 0, "magnetic_order": "none"}, "notes_on_the_results": {"notes": ["Charges from +3 to −1 were calculated, in a supercell of 60 atoms whose images lie 10.5 Å apart. There, at one mean-value k-point, away from Γ, VASP relaxed 16 defect structures with PBEsol, and then, with r²SCAN, the best at each charge that the defect held. A relaxation stops, often at its first step in the second functional, once it is predicted to gain under 4 meV more in the first or 8 meV in the second, and that gain is counted. One that runs out of steps may have up to 50 meV left. The size correction (after Kumagai and Oba) uses a static permittivity of 30 to 48 by axis. Of two sites it is on the one that is lowest at a charge of −1, by 0.05 eV in PBEsol. Its other charges were started only there, and on another site its levels may differ.", "Aligned by the mean electrostatic potential, HSE06's valence-band top lies 0.72 eV below r²SCAN's, and its conduction-band bottom 0.24 eV above r²SCAN's, whose gap is 4.14 eV with the supercell's settings. These values leave out spin–orbit coupling, which hardly changes the ground state's gap. Unless it is said below, a deep level stays put while those edges move, so its depth changes by that edge's shift.", "The formation energies and levels are from single points in our DFT code with r²SCAN, at the same k-point, on the structures that VASP relaxed: the perfect cell's and the defect's at charges of +3, +2, +1, 0 and −1. The elements' energies are our DFT code's too, as the chemical potentials are. The structures, the spins, the orbitals that decide which states count and the relaxation that follows a capture are VASP's. So are r²SCAN's own gap and band edges above.", "A charge between +1 and −1 may be stable too.", "At a charge of −1, it has 1 Ta at 1.91 Å, 1 La at 2.39 Å and 2 Ba at 2.84 Å, where O had 1 Ta at 2.00 Å, 1 La at 2.39 Å and 2 Ba at 2.79 to 2.83 Å. At a charge of +1, it has 1 O at 1.52 Å, 1 Ta at 2.05 Å, 1 La at 2.52 Å and 1 Ba at 2.69 Å, where O had 1 Ta at 2.00 Å, 1 La at 2.39 Å and 2 Ba at 2.79 to 2.83 Å (of which 1 Ba is now 3.60 Å away), and lies 0.8 Å off the site, and one O atom has moved 0.8 Å towards the defect's site. At a charge of +2, with one unpaired electron and 64% of the atoms' spin on one N, it has 1 O at 1.38 Å, 1 Ta at 2.13 Å and 1 Ba at 2.73 Å, where O had 1 Ta at 2.00 Å, 1 La at 2.39 Å and 2 Ba at 2.79 to 2.83 Å (of which 1 Ba is now 3.63 Å away and 1 La is now 2.70 Å away), and lies 0.8 Å off the site, and one O atom has moved 0.8 Å towards the defect's site. At a charge of +3, it has 2 O at 1.47 Å and 1 Ta at 2.07 Å, where O had 1 Ta at 2.00 Å, 1 La at 2.39 Å and 2 Ba at 2.79 to 2.83 Å (of which 2 Ba are now 3.33 to 4.11 Å away and 1 La is now 2.80 Å away), and lies 1.1 Å off the site, and 2 O atoms have moved 0.7 to 0.8 Å towards the defect's site.", "At a charge of 0 the defect can capture an electron from the conduction-band bottom, which frees 3.09 eV. The energy that the atoms then give to phonons is too sensitive to the small forces that were left on the initial structure, so it isn't given, and nor is what follows from it. Any error in HSE06's gap passes into these energies. This capture is at the level (0/−1), 2.00 eV above the valence-band top and 3.09 eV below the conduction-band bottom. That isn't among the levels above, since the state at a charge of 0 didn't come out stable. In that state, with one unpaired electron and 70% of the atoms' spin on one N, it has 1 Ta at 2.06 Å, 1 La at 2.47 Å and 2 Ba at 2.84 Å, where O had 1 Ta at 2.00 Å, 1 La at 2.39 Å and 2 Ba at 2.79 to 2.83 Å.", "N₂ and O₂ are taken as no richer than at 1000 K and 1 bar, and all else is at 0 K. With the Fermi level near enough to the valence-band top, or less than 0.87 eV below the conduction-band bottom, its energy is below zero, so it would form until it had pushed the Fermi level back.", "With two or more holes, this defect may have a lower structure than the search found, since the atoms around it can then bond or move in more ways than were tried. So the values that this is likeliest to change aren't given, and the others are for the structures that were found."]}, "run_times": {"this_property": ["Our DFT code, r²SCAN single point (10 atoms, 60 k-points): 7 s on 4 vCPUs (AMD EPYC).", "Our DFT code, HSE06 single point with band energies (10 atoms, 3×3×3 k-mesh, bands at 8 k-points): 31 s on 16 vCPUs (AMD EPYC).", "Our DFT code, r²SCAN single point with band energies (10 atoms, 5×5×5 k-mesh, bands at 4 k-points): 15 s on 4 vCPUs (Intel Xeon).", "Our DFT code, r²SCAN DFPT Γ-point phonons, permittivity and Born charges with their ground state (10 atoms, 60 k-points, further k-points of its own for the field's response): 18 s on 16 vCPUs (AMD EPYC).", "pydefect, finite-size charge corrections, 19 runs: 2 to 3 s each on 4 vCPUs, summing to 46 s.", "Our DFT code, r²SCAN single point, 6 runs (60 atoms, 1 k-point): from 26 s to 82 s (spin-polarised) on 4 vCPUs (Intel Xeon), summing to 4.7 min.", "Its runs, timed or not, include those on the perfect crystal, and any on an element, but not those behind its hull of competing phases."]}}